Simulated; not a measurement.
{"formula": "Ba3Mn2NbO9", "space_group": "C2/m", "property": "magnetic ordering temperature, exchange couplings and magnons", "method": {"name": "r²SCAN+U (U = 1.7 eV on Mn) fit to collinear orders' energies, with a classical Monte Carlo", "program": "The DFT code and UppASD 6.0.2", "known_error": "On oxides and fluorides with a U it was mostly too low, and came within a quarter of the measured ordering temperature for 7 of 9 in our first test but only 1 of 11 in a second, where it gave 0.1 to 2 times the measured one, and it was far too high for a ferromagnetic iodide."}, "notes": ["The Curie–Weiss temperature is much rougher than an ordering temperature, and can have the wrong sign where couplings compete.", "A coupling's neighbours are the number of such pairs that an atom of its first site has, on average.", "With the same couplings, quantum spins S would have mean-field and Curie–Weiss temperatures (S + 1)/S times as large as these classical ones.", "With a U the couplings and magnons may still be too strong. Classical spins order too low, which can hide that in the temperature.", "The remaining notes are on the crystal's structure and ground state.", "In our tests on oxides, the gap in r²SCAN with a U missed measured ones by 0.5 eV on average, and was about as often too wide as too narrow.", "r²SCAN+U can choose the wrong magnetic order, or give one to a crystal that really has none."], "caution": "Some of these results are doubtful; see the notes after them.", "structure": {"cell": {"a": 9.976, "b": 5.574, "c": 6.956, "beta": 92.64}, "sites": [["Ba", "2a", 0, 0, 0], ["Ba", "4i", 0.3325, 0, 0.6735], ["Mn", "4i", 0.3348, 0, 0.1582], ["Nb", "2c", 0, 0, 0.5], ["O", "2b", 0, 0.5, 0], ["O", "4e", 0.25, 0.25, 0], ["O", "4i", 0.1588, 0, 0.3417], ["O", "8j", 0.0852, 0.2549, 0.6701]], "relaxed_in": "r²SCAN+U (U = 1.7 eV on Mn)", "starting_structure": "a calculated one from the Alexandria database"}, "values": {"neel_temperature_K": 76, "mean_field_temperature_K": 970, "curie_weiss_temperature_K": 787, "model_keeps_the_order": true, "magnon_bandwidth_meV": 273, "fastest_magnon_speed_km_per_s": 10, "mean_spins_with_what_they_induce_μB": {"Mn": 3.5}, "chief_couplings": [{"pair": "Mn–Mn", "distance_Å": 4.05, "neighbours": 1, "spins": "parallel", "J_meV": 227.0}, {"pair": "Mn–Mn", "distance_Å": 5.71, "neighbours": 4, "spins": "opposed", "J_meV": -5.9}]}, "ground_state": {"method": "r²SCAN+U", "program": "dft", "energy_above_hull_meV_per_atom": 34, "magnetic_order": "antiferromagnetic"}, "notes_on_the_results": {"notes": ["The couplings are from the energies of collinear orders, with the relaxed crystal held. 20 runs were made, in cells of up to 60 atoms, of which 1 is left out, for moments that changed their sizes or directions. The k-meshes have 24 to 48 points.", "They are fitted to E = −Σ J e·e over pairs of unit vectors, so a positive J favours parallel spins. There are 7 couplings, out to 6.9 Å, which take in those of longer bonds. Of the couplings, 5 are too small to tell from none, and taken as none. The fit misses the energies by 12 meV per spin, where those energies span 270 meV per spin. So large a misfit could hide weak couplings that matter, so the results are rough.", "All of one atom's couplings add up to: Mn +251 meV. In such a sum each counts as positive where it favours this order. In the model, parallel spins lie 24 meV per spin above this order, with the structure held.", "In the model this order is stable against every small turn, so no spiral, canting or other order lies lower.", "In one direction its order has next to no stiffness, since its layers or chains are hardly coupled or since couplings cancel, and a lone layer or chain of such spins never quite orders. So the Monte Carlo's figure is only an estimate: the temperature at which the order spreads across the finite sample that was simulated, or across one of its layers. Whether and where the real crystal orders would depend on its anisotropy and on quantum fluctuations, which are left out.", "The magnons are from linear spin-wave theory without anisotropy. The long waves' speed in the slowest direction couldn't be settled.", "The remaining notes are on the crystal's structure and ground state.", "The crystal's relaxation began in space group P-3m1 with 15 atoms in the primitive cell, and didn't keep that symmetry.", "Against the structure on which the magnetic orders were first compared, the lowest one's relaxation strains the crystal by up to 3.3% and shifts atoms by up to 0.09 Å."]}, "run_times": {"this_property": ["r²SCAN+U single point, 20 runs (spin-polarised): from 21 s (30 atoms, 48 k-points) to 57 s (60 atoms, 32 k-points) on 16 vCPUs (AMD EPYC), summing to 12 min.", "UppASD, classical Heisenberg Monte Carlo temperature scan with the model's ground state and spin waves (4 spins and 10 couplings per cell, supercells of some thousands of spins): 51 s on 16 vCPUs (Intel Xeon).", "Together these used 3.5 vCPU-hours."]}}